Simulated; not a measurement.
{"formula": "MgF2", "space_group": "P4_2/mnm", "property": "point defect", "of": {"defect": "interstitial Li"}, "method": {"name": "HSE06 supercell at one k-point, with the atoms relaxed from where r²SCAN left them after a search in PBEsol, and corrected for its size, with r²SCAN's changes of energy in a larger supercell of 192 atoms", "program": "VASP 6.6.1, with our DFT code for the band gap and the permittivities, and pydefect 0.10.1 for the correction", "known_error": "This sort of defect wasn't checked systematically, but donors' levels deeper than 0.1 eV were 0.3 eV from measured ones on average, and anion vacancies' 0.5 eV; those tests had no larger supercell and no relaxation in the hybrid."}, "notes": ["Charges from +1 to −1 were calculated, in a supercell of 78 atoms whose images lie 9.7 Å apart. There, at one mean-value k-point, away from Γ, VASP relaxed seven defect structures with PBEsol, and then, with r²SCAN, the best at each charge that the defect held. A relaxation stops, often at its first step in the second functional, once it is predicted to gain under 4 meV more in the first or 8 meV in the second, and that gain is counted. One that runs out of steps may have up to 50 meV left. The size correction (after Kumagai and Oba) uses a static permittivity of 4.6 to 5.4 by axis.", "Only the nearest neighbours are listed, so longer bonds may be left out.", "The remaining notes are on the crystal's structure and ground state.", "The gap of a halide in r²SCAN is typically 25 to 35% too narrow, by our tests."], "caution": "Some of these results are doubtful; see the notes after them.", "values": {"host_band_gap_eV": 9.47, "stable_charges": [1, 0], "further_charges_may_be_stable": true, "transition_levels": [{"charges": "+1/0", "above_valence_band_eV": null, "below_conduction_band_eV": null}]}, "structure": {"cell": {"a": 4.622, "c": 3.046}, "sites": [["Mg", "2a", 0, 0, 0], ["F", "4f", 0.3029, 0.3029, 0]], "relaxed_in": "r²SCAN", "starting_structure": "a measured one from the Crystallography Open Database"}, "ground_state": {"method": "r²SCAN", "program": "our DFT code", "energy_above_hull_meV_per_atom": 0, "magnetic_order": "none"}, "notes_on_the_results": {"notes": ["VASP then relaxed the perfect cell and two of the defect's structures in HSE06, on the same lattice. The perfect cell's atoms hardly moved. The valence-band top is the perfect cell's highest level, moved by r²SCAN's step from its k-point to the true top, and the gap of 9.5 eV is HSE06's by our DFT code.", "With r²SCAN, VASP also relaxed the states that are stable or nearly so in a larger supercell, of 192 atoms whose images lie 13.1 Å apart, and corrected them likewise. That changed their energies by −0.02 eV at +1. HSE06 wasn't run in that cell, and its energies at those charges are given the same changes.", "As the Fermi level rises through the gap, the defect's charge goes from +1 to 0. (+1/0) isn't settled: at a charge of 0, no state was found that holds its electron, but with a calculated band mass of 0.53 free-electron masses that would be bound too tightly for a hydrogen-like model. It isn't known whether the defect can turn negative.", "Counting from the valence-band top, the study from r²SCAN's energies, in the same gap, has (+1/0) not settled.", "At a charge of +1, it has 6 F at 1.79 to 2.06 Å.", "In HSE06 some of the charge is in a band at a charge of 0, so that state is left out.", "The defect's own relaxation in HSE06 gained 0.00 eV at +1.", "These further numbers aren't settled. A state at a charge of 0 isn't counted, since some of the charge is in a band. If it is counted, then by HSE06's own states, at +1 and 0, (+1/0) lies 0.04 eV below the conduction-band bottom. The energy of so spread an electron depends on the cell. At its one k-point, the perfect crystal's lowest empty level lies 0.55 eV above the conduction-band bottom, and the electron gains up to 0.15 eV by exchange with itself.", "HSE06 often makes so wide a gap too narrow, by a few tenths of an eV or, in the widest, by over 2 eV, so levels may lie further from one edge or both than is given, and one just inside the true gap may be missed."]}, "run_times": {"this_property": ["Our DFT code, r²SCAN single point (6 atoms, 128 k-points): 5 s on 4 vCPUs (Intel Xeon).", "Our DFT code, HSE06 single point with band energies (6 atoms, 108 k-points, bands at 3 k-points): 8 s on 16 vCPUs (Intel Xeon).", "Our DFT code, r²SCAN single point with band energies (6 atoms, 490 k-points, bands at 4 k-points): 4 s on 4 vCPUs (AMD EPYC 9R45).", "Our DFT code, r²SCAN DFPT Γ-point phonons, permittivity and Born charges with their ground state (6 atoms, 128 k-points, 128-point k-mesh for the density and further k-points of its own for the field's response): 30 s on 4 vCPUs (Intel Xeon).", "pydefect, finite-size charge corrections, 9 runs: 2 to 3 s each on 4 vCPUs, summing to 22 s.", "Its runs, timed or not, include those on the perfect crystal, and the semilocal search for the defect's structures."]}}